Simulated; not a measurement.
{"material": "amorphous Si₇₆Al₁₆B₈ oxide", "family": "silicate glasses and oxynitrides", "design": {"base": "Si", "second": "Al", "second_percent": 16, "third": "B", "third_percent": 8, "fourth": null, "fourth_percent": 0, "nitrogen": 0}, "nominal_atomic_percent": {"Al": 5.56, "B": 2.78, "O": 65.28, "Si": 26.39}, "method": "One cell of this glass, which learned potentials quenched from the melt and DFT then relaxed. One cell's values scatter about the glass's. Springs kept the hot anions from pairing. So fast a quench leaves more disorder than a real glass has, and the composition may really crystallise or unmix. VASP then calculated the cells in r²SCAN+rVV10 at one k-point, without spin. A cell counts as relaxed if no force is over 0.15 eV/Å. A learned potential proposes how the ions follow a strain or a field, and directions in which it slides are pinned. That can leave one cell's modulus a fifth too high. The moduli are Voigt's averages, an upper bound. Neighbours are counted within 1.32 times the cation's usual distance to its three nearest anions, and their means are over the cations. The mean bond length averages each kind of bond's median. The formation energy is from the elements' crystals and molecules, whose runs had their own cutoff and k-meshes, with no correction. The electrons' responses are plain r²SCAN's. The spectrum is of independent electrons on a finer mesh, with the empty bands raised by HSE06's shift. Tauc's line is fitted where α is 30,000 to 200,000 per cm, and no gap is given where it ends well below the cells' lowest transitions. The index is at 633 nm, from ε∞ in a finite field, with that spectrum's dispersion.", "check_against_measurements": {"summary": "Against measurements on dense films and bulk glasses of oxides and oxynitrides, this method's mean error, and its root-mean-square error in a change, were: density 1% low and 5% (45 cases); Young's modulus 18% low and 21% (29 cases); index 1% high and 3% (34 cases); dielectric constant κ 3% low and 37% (76 cases); Tauc gap 13% low and 23% (31 cases, and 1 with no value). Over amorphous materials of all sorts, they were 1% high and 2% for 50 bond lengths, and 1% high and 13% for 53 coordination numbers. No formation energy or thermal conductivity was compared.", "properties": {"density": {"bar": "met", "least_change_taken_as_resolved": "12%"}, "Young's modulus": {"bar": "missed, with an error in a change of 21% (23% among films), against a bar of 11% and 64% for predicting no change", "least_change_taken_as_resolved": "26%"}, "refractive index": {"bar": "missed, with an error in a change of 4.1% among films, against a bar of 3.5% and 19% for predicting no change", "least_change_taken_as_resolved": "7%"}, "dielectric constant κ": {"bar": "missed, with an error in a change of 37% (45% among films), against a bar of 15% and 90% for predicting no change", "least_change_taken_as_resolved": "57%"}, "Tauc gap": {"bar": "missed, with an error in a change of 23%, against a bar of 9% and 39% for predicting no change", "least_change_taken_as_resolved": "26%"}, "mean bond length": {"bar": "missed, with an error in a change of 2.7% among films, against a bar of 2% and 22% for predicting no change", "least_change_taken_as_resolved": "4%"}, "mean coordination number": {"bar": "missed, with an error in a change of 13% (15% among films), against a bar of 10% and 69% for predicting no change", "least_change_taken_as_resolved": "17%"}}}, "atoms_in_the_cell": {"Al": 6, "B": 2, "O": 64, "Si": 26}, "density_g_per_cm3": 2.236, "youngs_modulus_gpa": 75.405, "mean_coordination": 3.882, "mean_bond_length_angstrom": 1.622, "formation_energy_ev_per_atom": -2.967, "bulk_modulus_gpa": 50.324, "shear_modulus_gpa": 30.155, "failures": [], "structure_from_the_learned_potential": {"cubic_cell_side_angstrom": 11.306, "positions_angstrom": {"Al": [[7.177, 4.104, 9.573], [6.749, 10.372, 3.154], [3.51, 8.266, 0.868], [8.163, 2.475, 7.294], [0.869, 0.639, 6.889], [3.014, 6.404, 9.737]], "B": [[6.983, 2.829, 0.512], [0.737, 6.052, 11.292]], "O": [[5.703, 3.456, 0.491], [0.693, 2.303, 6.706], [9.503, 8.416, 4.94], [8.893, 1.402, 8.401], [1.317, 5.848, 10.197], [4.046, 5.372, 10.63], [6.402, 10.514, 8.468], [6.139, 9.582, 4.606], [6.574, 5.753, 2.683], [2.903, 8.181, 6.049], [2.11, 10.837, 6.478], [2.247, 7.68, 1.878], [7.437, 9.009, 2.26], [7.756, 2.969, 10.72], [3.953, 5.658, 5.791], [8.519, 4.83, 4.268], [2.834, 8.052, 10.45], [8.904, 2.68, 5.798], [10.946, 10.195, 3.603], [8.212, 4.182, 8.116], [10.921, 4.007, 4.962], [1.703, 8.876, 8.235], [3.335, 2.913, 10.706], [3.918, 3.237, 6.951], [1.679, 10.615, 10.145], [0.483, 8.949, 5.824], [7.399, 2.15, 1.611], [1.236, 1.655, 0.065], [3.668, 9.93, 0.697], [1.714, 4.638, 6.474], [3.966, 9.96, 9.021], [10.926, 11.176, 7.699], [7.868, 8.869, 6.902], [8.932, 6.886, 2.659], [1.589, 5.422, 3.193], [5.32, 0.197, 10.753], [3.539, 6.644, 8.146], [9.94, 9.049, 1.5], [9.399, 2.572, 3.23], [4.536, 1.134, 8.432], [4.89, 7.338, 3.808], [10.577, 0.38, 10.246], [5.606, 11.058, 2.094], [7.272, 8.112, 9.279], [8.414, 7.44, 0.207], [0.219, 7.587, 3.555], [9.014, 6.423, 6.72], [5.42, 3.569, 9.193], [3.052, 3.606, 4.427], [4.901, 7.3, 1.195], [2.296, 3.315, 1.845], [3.583, 1.125, 1.281], [7.771, 0.407, 3.602], [10.699, 4.57, 7.575], [7.337, 7.143, 4.85], [9.564, 0.428, 1.782], [0.53, 10.71, 1.144], [6.453, 2.399, 7.147], [0.212, 6.268, 1.126], [9.306, 6.274, 9.285], [4.091, 5.126, 2.517], [8.93, 10.116, 8.984], [6.93, 5.69, 10.141], [5.358, 7.717, 6.398]], "Si": [[7.596, 9.432, 8.419], [1.837, 9.242, 6.649], [7.876, 6.079, 3.538], [8.608, 8.147, 1.642], [3.897, 7.039, 6.653], [2.541, 9.421, 9.516], [9.358, 5.385, 7.926], [0.652, 0.186, 11.044], [4.607, 3.89, 10.678], [10.518, 10.46, 2.034], [2.61, 2.227, 0.681], [1.121, 6.796, 2.516], [0.313, 3.84, 6.42], [9.424, 3.491, 4.543], [8.484, 1.385, 2.567], [3.182, 4.251, 5.917], [7.964, 6.897, 10.088], [9.813, 0.168, 8.823], [5.059, 2.541, 7.855], [5.088, 6.395, 2.485], [4.592, 11.209, 0.916], [8.505, 7.748, 5.973], [5.815, 8.078, 4.886], [5.087, 11.112, 9.202], [10.984, 8.812, 4.452], [2.781, 4.334, 2.997]]}}, "structure_relaxed_by_dft": {"cubic_cell_side_angstrom": 11.29, "positions_angstrom": {"Al": [[7.158, 4.089, 9.553], [6.747, 10.366, 3.165], [3.509, 8.246, 0.851], [8.16, 2.469, 7.287], [0.883, 0.649, 6.879], [3.0, 6.397, 9.721]], "B": [[6.973, 2.822, 0.516], [0.711, 6.042, 11.276]], "O": [[5.69, 3.452, 0.49], [0.685, 2.307, 6.69], [9.492, 8.39, 4.93], [8.885, 1.39, 8.386], [1.302, 5.855, 10.186], [4.024, 5.369, 10.626], [6.392, 10.503, 8.454], [6.124, 9.578, 4.605], [6.564, 5.744, 2.669], [2.91, 8.172, 6.039], [2.12, 10.828, 6.466], [2.248, 7.628, 1.839], [7.444, 9.002, 2.286], [7.74, 2.953, 10.698], [3.965, 5.647, 5.773], [8.5, 4.824, 4.263], [2.826, 8.043, 10.431], [8.901, 2.687, 5.793], [10.912, 10.189, 3.604], [8.207, 4.169, 8.11], [10.909, 4.024, 4.952], [1.685, 8.857, 8.219], [3.327, 2.904, 10.682], [3.91, 3.232, 6.945], [1.682, 10.604, 10.131], [0.483, 8.935, 5.818], [7.388, 2.154, 1.622], [1.229, 1.654, 0.065], [3.664, 9.911, 0.72], [1.72, 4.648, 6.463], [3.956, 9.938, 8.998], [10.935, 11.162, 7.698], [7.85, 8.858, 6.883], [8.928, 6.87, 2.647], [1.582, 5.411, 3.204], [5.31, 0.187, 10.74], [3.544, 6.627, 8.137], [9.937, 9.034, 1.486], [9.399, 2.574, 3.222], [4.523, 1.134, 8.427], [4.88, 7.336, 3.794], [10.553, 0.364, 10.243], [5.616, 11.048, 2.09], [7.241, 8.096, 9.26], [8.384, 7.444, 0.208], [0.227, 7.592, 3.538], [8.981, 6.401, 6.706], [5.403, 3.569, 9.18], [3.053, 3.588, 4.42], [4.909, 7.294, 1.176], [2.293, 3.314, 1.837], [3.581, 1.127, 1.279], [7.773, 0.413, 3.615], [10.693, 4.582, 7.57], [7.322, 7.139, 4.827], [9.542, 0.422, 1.772], [0.54, 10.697, 1.153], [6.452, 2.395, 7.153], [0.193, 6.236, 1.134], [9.287, 6.277, 9.277], [4.079, 5.123, 2.505], [8.924, 10.083, 8.962], [6.918, 5.668, 10.138], [5.365, 7.698, 6.391]], "Si": [[7.58, 9.414, 8.401], [1.84, 9.232, 6.635], [7.865, 6.071, 3.526], [8.602, 8.139, 1.642], [3.9, 7.024, 6.642], [2.528, 9.403, 9.495], [9.341, 5.379, 7.92], [0.651, 0.182, 11.031], [4.592, 3.889, 10.666], [10.505, 10.447, 2.032], [2.603, 2.224, 0.678], [1.112, 6.774, 2.506], [0.318, 3.851, 6.413], [9.419, 3.495, 4.536], [8.478, 1.388, 2.568], [3.183, 4.245, 5.904], [7.938, 6.888, 10.076], [9.804, 0.156, 8.811], [5.049, 2.536, 7.846], [5.078, 6.388, 2.472], [4.589, 11.192, 0.92], [8.487, 7.733, 5.959], [5.804, 8.071, 4.877], [5.074, 11.091, 9.187], [10.969, 8.803, 4.447], [2.774, 4.326, 2.996]]}}, "run_times": ["melt and quench on the learned potential PET-MAD-S 1.6 (with VASP's single points, to correct its pressure), 6 runs (98 atoms): 6,218 to 6,600 s each on 4 vCPUs (AMD EPYC).", "r²SCAN+rVV10 relaxation in VASP, 6 runs (98 atoms): 244 to 621 s each on 16 vCPUs (AMD EPYC, Intel Xeon).", "r²SCAN response to a field in VASP, 4 runs (98 atoms): 1,003 to 1,718 s each on 16 vCPUs (AMD EPYC).", "r²SCAN response to a field in VASP (again, by damped steps, as the Born charges had missed their sum rule), 4 runs (98 atoms): 1,315 to 2,309 s each on 16 vCPUs (AMD EPYC).", "r²SCAN+rVV10 force constants in VASP, 4 runs (98 atoms): 610 to 1,010 s each on 16 vCPUs (AMD EPYC).", "r²SCAN+rVV10 elastic constants in VASP, 6 runs (98 atoms): 589 to 1,717 s each on 16 vCPUs (AMD EPYC, Intel Xeon).", "HSE06 levels in VASP, 4 runs (98 atoms): 133 to 169 s each on 16 vCPUs (AMD EPYC, Intel Xeon).", "r²SCAN optical spectrum in VASP, 4 runs (98 atoms): 427 to 1,000 s each on 16 vCPUs (AMD EPYC)."]}